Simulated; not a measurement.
{"formula": "Rb2CuTaSe4", "space_group": "Fddd", "property": "point defect", "of": {"defect": "Mg on Cu's site"}, "method": {"name": "HSE06 supercell at one k-point, with the atoms held where r²SCAN+rVV10 left them after a search in PBEsol, and corrected for its size", "program": "VASP 6.6.1, with our DFT code for the band gap and the permittivities, and pydefect 0.10.1 for the correction"}, "notes": ["Charges from +1 to −1 were calculated, in a supercell of 48 atoms whose images lie 11.0 Å apart. There, at one mean-value k-point, away from Γ, VASP relaxed eleven defect structures with PBEsol, and then, with r²SCAN+rVV10, the best at each charge that the defect held. A relaxation stops, often at its first step in the second functional, once it is predicted to gain under 4 meV more in the first or 8 meV in the second, and that gain is counted. One that runs out of steps may have up to 50 meV left. The size correction (after Kumagai and Oba) uses a static permittivity of 6.3 to 7.5 by axis.", "Each charge's spin was chosen at a k-point that splits degenerate levels, and in PBEsol unless another came close there, so a higher one may be the true one. Only the nearest neighbours are listed, so longer bonds may be left out.", "The remaining notes are on the crystal's structure and ground state.", "r²SCAN+rVV10 puts Cu's and Ag's filled d levels too high, so such a compound's gap is typically 0.6 to 1.1 eV too narrow, and can close."], "caution": "Some of these results are doubtful; see the notes after them.", "structure": {"origin_choice": 2, "cell": {"a": 5.737, "b": 13.816, "c": 24.436}, "sites": [["Rb", "16g", 0.125, 0.125, 0.4457], ["Cu", "8a", 0.125, 0.125, 0.125], ["Ta", "8b", 0.125, 0.125, 0.625], ["Se", "32h", 0.1198, 0.2747, 0.9314]], "relaxed_in": "r²SCAN+rVV10", "starting_structure": "a measured one from the Crystallography Open Database"}, "values": {"host_band_gap_eV": 2.91, "stable_charges": [1, 0, -1], "transition_levels": [{"charges": "+1/0", "above_valence_band_eV": 2.11, "below_conduction_band_eV": 0.8}, {"charges": "0/-1", "above_valence_band_eV": 2.57, "below_conduction_band_eV": 0.34}]}, "ground_state": {"method": "r²SCAN+rVV10", "program": "our DFT code", "energy_above_hull_meV_per_atom": 0, "magnetic_order": "none"}, "notes_on_the_results": {"notes": ["VASP then ran HSE06 on three of the defect's structures and on the perfect cell, with the atoms held. Those are the states that were stable in r²SCAN or might become so, and the hybrid hasn't tested any other charge. The valence-band top is the perfect cell's highest level, moved by r²SCAN's step from its k-point to the true top, and the gap of 2.9 eV is HSE06's by our DFT code. These values leave out spin–orbit coupling, which narrows the ground state's gap by 0.04 eV.", "As the Fermi level rises through the gap, the defect's charge goes from +1 to 0, then −1. (+1/0) lies 2.11 eV above the valence-band top and 0.80 eV below the conduction-band bottom. (0/−1) lies 2.57 eV above the valence-band top and 0.34 eV below the conduction-band bottom.", "Counting from the valence-band top, the study from r²SCAN+rVV10's energies, in the same gap, has (+1/0) at 1.98 eV; (0/−1) at 2.60 eV.", "At a charge of +1, it has 4 Se at 2.53 Å and 2 Ta at 3.03 Å, where Cu had 4 Se at 2.44 Å and 2 Ta at 2.87 Å. At a charge of 0, with one unpaired electron and 87% of the atoms' spin on two Ta, it has 4 Se at 2.52 Å and 2 Ta at 3.06 Å, where Cu had 4 Se at 2.44 Å and 2 Ta at 2.87 Å. At a charge of −1, with two unpaired electrons and 85% of the atoms' spin on two Ta, it has 4 Se at 2.55 Å and 2 Ta at 2.98 Å, where Cu had 4 Se at 2.44 Å and 2 Ta at 2.87 Å.", "HSE06 often makes so wide a gap too narrow, by a few tenths of an eV or, in the widest, by over 2 eV, so levels may lie further from one edge or both than is given, and one just inside the true gap may be missed."], "on_the_method": {"known_error": "Twenty donors' levels were 0.13 eV from measured ones on average, but the eight deeper than 0.1 eV were 0.3 off and the worst 1.2."}}, "run_times": {"this_property": ["Our DFT code, r²SCAN single point, 2 runs (16 atoms): 17 s (20 k-points) and 29 s (80 k-points) on 4 vCPUs (AMD EPYC).", "Our DFT code, r²SCAN single point with band energies, 2 runs (16 atoms, 20 k-points): 12 s (bands at 27 k-points) and 17 s (bands at 64 k-points) on 16 vCPUs (AMD EPYC).", "Our DFT code, HSE06 single point with band energies (16 atoms, 24 k-points, bands at 4 k-points): 3.4 min on 16 vCPUs (Intel Xeon).", "Our DFT code, r²SCAN single point with band energies (16 atoms, 75 k-points, bands at 4 k-points): 32 s on 4 vCPUs (Intel Xeon).", "Our DFT code, r²SCAN DFPT Γ-point phonons, permittivity and Born charges with their ground state (16 atoms, 40 k-points, further k-points of its own for the field's response): 76 s on 16 vCPUs (Intel Xeon).", "pydefect, finite-size charge corrections, 13 runs: 2 to 3 s each on 4 vCPUs (AMD EPYC), summing to 32 s.", "Its runs, timed or not, include those on the perfect crystal, and the semilocal search for the defect's structures."]}}